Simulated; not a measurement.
{"series": "Permittivity and gap: anatase TiO₂ with n times 1 Sc for Ti and 1 Sb for Ti, in the lowest arrangement found, stress-free", "what_changes": "the share", "about": "These values are gathered from the members' own records, and the series may have further members that aren't given here. A pair of members is compared in the methods that have both. The methods disagree on it if two put it in opposite orders, each by more than any stated margin, and it's otherwise too close to tell if one is within that margin. Signs are counted likewise. A percentage is null where the mean size is within the margin. Agreement between methods doesn't show that they're right.", "quantities": [{"quantity": "1000 over the mean static permittivity"}, {"quantity": "the permittivity between fields of ±1 MV/cm along the most polarisable axis", "methods_and_checks": [{"for": ["n = 0"], "about": "DFT in VASP at 0 K, in small ordered cells, from structures that the learned potential PET-MAD proposed. Each functional has its own relaxations. Of the checks against measurements that bear on such cells, r²SCAN+rVV10 passed none and missed 1, as the members' records say."}, {"for": ["n = 1 in 16 formula units, Ti₁₄ScSbO₃₂", "n = 1 in 8 formula units, Ti₆ScSbO₁₆", "n = 2 in 8 formula units, Ti₄Sc₂Sb₂O₁₆", "n = 4 in 8 formula units, Sc₄Sb₄O₁₆"], "about": "DFT in VASP at 0 K, in small ordered cells, from structures that the learned potential PET-MAD proposed. Each functional has its own relaxations. Of the checks against measurements that bear on such cells, r²SCAN+rVV10 passed none and missed 1, as the members' records say. A doped cell is one arrangement in one shape of cell, either of which can decide the sign of a change."}], "members": [{"member": "n = 0", "r²SCAN+rVV10": 57.3, "LDA": 53.1}, {"member": "n = 1 in 16 formula units, Ti₁₄ScSbO₃₂", "note": "Its own record lists a doubt.", "r²SCAN+rVV10": 61.2, "LDA": 53.3}, {"member": "n = 1 in 8 formula units, Ti₆ScSbO₁₆", "note": "Its own record lists a doubt.", "r²SCAN+rVV10": 72.7, "LDA": 60.4}, {"member": "n = 2 in 8 formula units, Ti₄Sc₂Sb₂O₁₆", "note": "As the cell repeats, its added Sc and Sb atoms form endless rows of sites under 4 Å apart.", "r²SCAN+rVV10": 19.8, "LDA": 19.0}, {"member": "n = 4 in 8 formula units, Sc₄Sb₄O₁₆", "note": "As the cell repeats, its added Sb and Sc atoms form an endless network of sites under 4 Å apart.", "r²SCAN+rVV10": 10.6, "LDA": 10.7}], "agreement": {"margin": 1.8, "all methods": {"on_each_member's_sign": {"agree": 5, "disagree": 0}, "on_each_pair's_order": {"agree": 9, "disagree": 0, "too_close_to_tell": 1}}, "LDA against r²SCAN+rVV10": {"on_each_member's_sign": {"agree": 5, "disagree": 0}, "on_each_pair's_order": {"agree": 9, "disagree": 0, "too_close_to_tell": 1}, "mean_difference": -5.02, "mean_absolute_difference_as_percent_of_the_mean_size": 11.4, "mean_absolute_difference_in_changes_between_members_as_percent_of_their_mean_size": 19.3}}}, {"quantity": "the gap, in eV", "methods_and_checks": [{"for": ["n = 0"], "about": "DFT in VASP at 0 K, in small ordered cells, from structures that the learned potential PET-MAD proposed. Each functional has its own relaxations, but for the hybrids and any G₀W₀, which are on the r²SCAN+rVV10 structures. Of the checks against measurements that bear on such cells, HSE06 passed 1 and missed none, as the members' records say."}, {"for": ["n = 1 in 16 formula units, Ti₁₄ScSbO₃₂", "n = 1 in 8 formula units, Ti₆ScSbO₁₆", "n = 2 in 8 formula units, Ti₄Sc₂Sb₂O₁₆", "n = 4 in 8 formula units, Sc₄Sb₄O₁₆"], "about": "DFT in VASP at 0 K, in small ordered cells, from structures that the learned potential PET-MAD proposed. Each functional has its own relaxations, but for the hybrids and any G₀W₀, which are on the r²SCAN+rVV10 structures. Of the checks against measurements that bear on such cells, HSE06 passed 1 and missed none, as the members' records say. A doped cell is one arrangement in one shape of cell, either of which can decide the sign of a change."}], "members": [{"member": "n = 0", "r²SCAN+rVV10": 2.55, "LDA": 2.11, "HSE06": 3.69, "dielectric-dependent hybrid": 3.5, "G₀W₀": 3.91}, {"member": "n = 1 in 16 formula units, Ti₁₄ScSbO₃₂", "note": "Its own record lists a doubt.", "r²SCAN+rVV10": 2.63, "LDA": 2.22, "HSE06": 3.81, "dielectric-dependent hybrid": 3.7}, {"member": "n = 1 in 8 formula units, Ti₆ScSbO₁₆", "note": "Its own record lists a doubt.", "r²SCAN+rVV10": 2.63, "LDA": 2.22, "HSE06": 3.82, "dielectric-dependent hybrid": 3.8}, {"member": "n = 2 in 8 formula units, Ti₄Sc₂Sb₂O₁₆", "note": "As the cell repeats, its added Sc and Sb atoms form endless rows of sites under 4 Å apart.", "r²SCAN+rVV10": 3.58, "LDA": 3.18, "HSE06": 4.87, "dielectric-dependent hybrid": 5.06}, {"member": "n = 4 in 8 formula units, Sc₄Sb₄O₁₆", "note": "As the cell repeats, its added Sb and Sc atoms form an endless network of sites under 4 Å apart.", "r²SCAN+rVV10": 3.45, "LDA": 2.94, "HSE06": 4.61, "dielectric-dependent hybrid": 5.28}], "agreement": {"margin": 0.02, "all methods": {"on_each_member's_sign": {"agree": 5, "disagree": 0}, "on_each_pair's_order": {"agree": 8, "disagree": 1, "too_close_to_tell": 1}}, "LDA against r²SCAN+rVV10": {"on_each_member's_sign": {"agree": 5, "disagree": 0}, "on_each_pair's_order": {"agree": 9, "disagree": 0, "too_close_to_tell": 1}, "mean_difference": -0.434, "mean_absolute_difference_as_percent_of_the_mean_size": 14.6, "mean_absolute_difference_in_changes_between_members_as_percent_of_their_mean_size": 8.7}, "HSE06 against r²SCAN+rVV10": {"on_each_member's_sign": {"agree": 5, "disagree": 0}, "on_each_pair's_order": {"agree": 9, "disagree": 0, "too_close_to_tell": 1}, "mean_difference": 1.19, "mean_absolute_difference_as_percent_of_the_mean_size": 40.2, "mean_absolute_difference_in_changes_between_members_as_percent_of_their_mean_size": 11.5}, "dielectric-dependent hybrid against r²SCAN+rVV10": {"on_each_member's_sign": {"agree": 5, "disagree": 0}, "on_each_pair's_order": {"agree": 8, "disagree": 1, "too_close_to_tell": 1}, "mean_difference": 1.3, "mean_absolute_difference_as_percent_of_the_mean_size": 43.8, "mean_absolute_difference_in_changes_between_members_as_percent_of_their_mean_size": 75.3}}}]}